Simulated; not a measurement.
{"series": "Responses to fields and strains: AlN with 2 X on cation sites and 2 Lu on cation sites, in a cell of 48 formula units, stress-free", "what_changes": "the element X", "about": "These values are gathered from the members' own records, and the series may have further members that aren't given here. A pair of members is compared in the methods that have both. The methods disagree on it if two put it in opposite orders, each by more than any stated margin, and it's otherwise too close to tell if one is within that margin. Signs are counted likewise. A percentage is null where the mean size is within the margin. Agreement between methods doesn't show that they're right.", "quantities": [{"quantity": "the wurtzite phase's static permittivity along c", "methods_and_checks": ["DFT, for one domain at 0 K, from structures that the learned potential PET-MAD proposed. Each functional has its own relaxations. Against measurements, the static permittivity of stress-free cells in r²SCAN+rVV10 had errors of −35 to +15% (9 values) in AlN and its alloys."], "members": [{"member": "B", "r²SCAN+rVV10": 9.58, "r²SCAN": 9.61, "PBEsol": 10.21, "LDA": 9.94, "HSE06": 9.55}, {"member": "In", "r²SCAN+rVV10": 9.67, "r²SCAN": 9.7, "PBEsol": 10.34, "LDA": 10.06, "HSE06": 9.66}, {"member": "Ga", "r²SCAN+rVV10": 9.51, "r²SCAN": 9.54, "PBEsol": 10.17, "LDA": 9.9, "HSE06": 9.51}], "agreement": {"margin": 0.05, "all methods": {"on_each_member's_sign": {"agree": 3, "disagree": 0}, "on_each_pair's_order": {"agree": 2, "disagree": 0, "too_close_to_tell": 1}}, "r²SCAN against r²SCAN+rVV10": {"on_each_member's_sign": {"agree": 3, "disagree": 0}, "on_each_pair's_order": {"agree": 3, "disagree": 0}, "mean_difference": 0.03, "mean_absolute_difference_as_percent_of_the_mean_size": 0.3, "mean_absolute_difference_in_changes_between_members_as_percent_of_their_mean_size": 0.0}, "PBEsol against r²SCAN+rVV10": {"on_each_member's_sign": {"agree": 3, "disagree": 0}, "on_each_pair's_order": {"agree": 2, "disagree": 0, "too_close_to_tell": 1}, "mean_difference": 0.653, "mean_absolute_difference_as_percent_of_the_mean_size": 6.8, "mean_absolute_difference_in_changes_between_members_as_percent_of_their_mean_size": 25.0}, "LDA against r²SCAN+rVV10": {"on_each_member's_sign": {"agree": 3, "disagree": 0}, "on_each_pair's_order": {"agree": 2, "disagree": 0, "too_close_to_tell": 1}, "mean_difference": 0.38, "mean_absolute_difference_as_percent_of_the_mean_size": 4.0, "mean_absolute_difference_in_changes_between_members_as_percent_of_their_mean_size": 18.8}, "HSE06 against r²SCAN+rVV10": {"on_each_member's_sign": {"agree": 3, "disagree": 0}, "on_each_pair's_order": {"agree": 2, "disagree": 0, "too_close_to_tell": 1}, "mean_difference": -0.0133, "mean_absolute_difference_as_percent_of_the_mean_size": 0.1, "mean_absolute_difference_in_changes_between_members_as_percent_of_their_mean_size": 18.7}}}, {"quantity": "the wurtzite phase's e33, in C/m²", "methods_and_checks": ["DFT, for one domain at 0 K, from structures that the learned potential PET-MAD proposed. Each functional has its own relaxations. Against measurements, the constants e of stress-free cells in r²SCAN+rVV10 had errors of −13 to +24% (14 values) in AlN and its alloys."], "members": [{"member": "B", "r²SCAN+rVV10": 1.52, "r²SCAN": 1.47, "PBEsol": 1.6, "LDA": 1.66, "HSE06": 1.55}, {"member": "In", "r²SCAN+rVV10": 1.56, "r²SCAN": 1.51, "PBEsol": 1.62, "LDA": 1.69, "HSE06": 1.58}, {"member": "Ga", "r²SCAN+rVV10": 1.54, "r²SCAN": 1.49, "PBEsol": 1.6, "LDA": 1.66, "HSE06": 1.56}], "agreement": {"margin": 0.015, "all methods": {"on_each_member's_sign": {"agree": 3, "disagree": 0}, "on_each_pair's_order": {"agree": 2, "disagree": 0, "too_close_to_tell": 1}}, "r²SCAN against r²SCAN+rVV10": {"on_each_member's_sign": {"agree": 3, "disagree": 0}, "on_each_pair's_order": {"agree": 3, "disagree": 0}, "mean_difference": -0.05, "mean_absolute_difference_as_percent_of_the_mean_size": 3.2, "mean_absolute_difference_in_changes_between_members_as_percent_of_their_mean_size": 0.0}, "PBEsol against r²SCAN+rVV10": {"on_each_member's_sign": {"agree": 3, "disagree": 0}, "on_each_pair's_order": {"agree": 2, "disagree": 0, "too_close_to_tell": 1}, "mean_difference": 0.0667, "mean_absolute_difference_as_percent_of_the_mean_size": 4.3, "mean_absolute_difference_in_changes_between_members_as_percent_of_their_mean_size": 50.0}, "LDA against r²SCAN+rVV10": {"on_each_member's_sign": {"agree": 3, "disagree": 0}, "on_each_pair's_order": {"agree": 2, "disagree": 0, "too_close_to_tell": 1}, "mean_difference": 0.13, "mean_absolute_difference_as_percent_of_the_mean_size": 8.4, "mean_absolute_difference_in_changes_between_members_as_percent_of_their_mean_size": 50.0}, "HSE06 against r²SCAN+rVV10": {"on_each_member's_sign": {"agree": 3, "disagree": 0}, "on_each_pair's_order": {"agree": 2, "disagree": 0, "too_close_to_tell": 1}, "mean_difference": 0.0233, "mean_absolute_difference_as_percent_of_the_mean_size": 1.5, "mean_absolute_difference_in_changes_between_members_as_percent_of_their_mean_size": 25.0}}}, {"quantity": "the wurtzite phase's d33 with its plane clamped, in pm/V", "methods_and_checks": ["DFT, for one domain at 0 K, from structures that the learned potential PET-MAD proposed. Each functional has its own relaxations. Against measurements, the constants d of stress-free cells in r²SCAN+rVV10 had errors of −22 to +28% (9 values) in AlN and its alloys."], "members": [{"member": "B", "r²SCAN+rVV10": 4.12, "r²SCAN": 4.0, "PBEsol": 4.68, "LDA": 4.64, "HSE06": 4.24}, {"member": "In", "r²SCAN+rVV10": 4.45, "r²SCAN": 4.32, "PBEsol": 5.0, "LDA": 4.96, "HSE06": 4.54}, {"member": "Ga", "r²SCAN+rVV10": 4.26, "r²SCAN": 4.14, "PBEsol": 4.83, "LDA": 4.78, "HSE06": 4.39}], "agreement": {"margin": 0.05, "all methods": {"on_each_member's_sign": {"agree": 3, "disagree": 0}, "on_each_pair's_order": {"agree": 3, "disagree": 0}}, "r²SCAN against r²SCAN+rVV10": {"on_each_member's_sign": {"agree": 3, "disagree": 0}, "on_each_pair's_order": {"agree": 3, "disagree": 0}, "mean_difference": -0.123, "mean_absolute_difference_as_percent_of_the_mean_size": 2.9, "mean_absolute_difference_in_changes_between_members_as_percent_of_their_mean_size": 3.0}, "PBEsol against r²SCAN+rVV10": {"on_each_member's_sign": {"agree": 3, "disagree": 0}, "on_each_pair's_order": {"agree": 3, "disagree": 0}, "mean_difference": 0.56, "mean_absolute_difference_as_percent_of_the_mean_size": 13.1, "mean_absolute_difference_in_changes_between_members_as_percent_of_their_mean_size": 6.1}, "LDA against r²SCAN+rVV10": {"on_each_member's_sign": {"agree": 3, "disagree": 0}, "on_each_pair's_order": {"agree": 3, "disagree": 0}, "mean_difference": 0.517, "mean_absolute_difference_as_percent_of_the_mean_size": 12.1, "mean_absolute_difference_in_changes_between_members_as_percent_of_their_mean_size": 3.0}, "HSE06 against r²SCAN+rVV10": {"on_each_member's_sign": {"agree": 3, "disagree": 0}, "on_each_pair's_order": {"agree": 3, "disagree": 0}, "mean_difference": 0.113, "mean_absolute_difference_as_percent_of_the_mean_size": 2.7, "mean_absolute_difference_in_changes_between_members_as_percent_of_their_mean_size": 12.1}}}, {"quantity": "the wurtzite phase's thickness coupling kt², in %", "methods_and_checks": ["DFT, for one domain at 0 K, from structures that the learned potential PET-MAD proposed. Each functional has its own relaxations. Against measurements, the coupling of stress-free cells in r²SCAN+rVV10 had errors of −4 to +94% (7 values) in AlN and its alloys."], "members": [{"member": "B", "r²SCAN+rVV10": 6.9, "r²SCAN": 6.5, "PBEsol": 7.6, "LDA": 8.0, "HSE06": 7.2}, {"member": "In", "r²SCAN+rVV10": 7.5, "r²SCAN": 7.1, "PBEsol": 8.1, "LDA": 8.6, "HSE06": 7.7}, {"member": "Ga", "r²SCAN+rVV10": 7.2, "r²SCAN": 6.8, "PBEsol": 7.9, "LDA": 8.3, "HSE06": 7.5}], "agreement": {"margin": 0.15, "all methods": {"on_each_member's_sign": {"agree": 3, "disagree": 0}, "on_each_pair's_order": {"agree": 3, "disagree": 0}}, "r²SCAN against r²SCAN+rVV10": {"on_each_member's_sign": {"agree": 3, "disagree": 0}, "on_each_pair's_order": {"agree": 3, "disagree": 0}, "mean_difference": -0.4, "mean_absolute_difference_as_percent_of_the_mean_size": 5.6, "mean_absolute_difference_in_changes_between_members_as_percent_of_their_mean_size": 0.0}, "PBEsol against r²SCAN+rVV10": {"on_each_member's_sign": {"agree": 3, "disagree": 0}, "on_each_pair's_order": {"agree": 3, "disagree": 0}, "mean_difference": 0.667, "mean_absolute_difference_as_percent_of_the_mean_size": 9.3, "mean_absolute_difference_in_changes_between_members_as_percent_of_their_mean_size": 16.7}, "LDA against r²SCAN+rVV10": {"on_each_member's_sign": {"agree": 3, "disagree": 0}, "on_each_pair's_order": {"agree": 3, "disagree": 0}, "mean_difference": 1.1, "mean_absolute_difference_as_percent_of_the_mean_size": 15.3, "mean_absolute_difference_in_changes_between_members_as_percent_of_their_mean_size": 0.0}, "HSE06 against r²SCAN+rVV10": {"on_each_member's_sign": {"agree": 3, "disagree": 0}, "on_each_pair's_order": {"agree": 3, "disagree": 0}, "mean_difference": 0.267, "mean_absolute_difference_as_percent_of_the_mean_size": 3.7, "mean_absolute_difference_in_changes_between_members_as_percent_of_their_mean_size": 16.7}}}, {"quantity": "the wurtzite phase's C33, in GPa", "methods_and_checks": ["DFT, for one domain at 0 K, from structures that the learned potential PET-MAD proposed. Each functional has its own relaxations. Against measurements, the stiffness of stress-free cells in r²SCAN+rVV10 had errors of −16 to +14% (19 values) in AlN and its alloys."], "members": [{"member": "B", "r²SCAN+rVV10": 369.0, "r²SCAN": 368.0, "PBEsol": 341.0, "LDA": 357.0, "HSE06": 365.0}, {"member": "In", "r²SCAN+rVV10": 352.0, "r²SCAN": 351.0, "PBEsol": 325.0, "LDA": 340.0, "HSE06": 348.0}, {"member": "Ga", "r²SCAN+rVV10": 360.0, "r²SCAN": 360.0, "PBEsol": 332.0, "LDA": 348.0, "HSE06": 356.0}], "agreement": {"margin": 1.5, "all methods": {"on_each_member's_sign": {"agree": 3, "disagree": 0}, "on_each_pair's_order": {"agree": 3, "disagree": 0}}, "r²SCAN against r²SCAN+rVV10": {"on_each_member's_sign": {"agree": 3, "disagree": 0}, "on_each_pair's_order": {"agree": 3, "disagree": 0}, "mean_difference": -0.667, "mean_absolute_difference_as_percent_of_the_mean_size": 0.2, "mean_absolute_difference_in_changes_between_members_as_percent_of_their_mean_size": 5.9}, "PBEsol against r²SCAN+rVV10": {"on_each_member's_sign": {"agree": 3, "disagree": 0}, "on_each_pair's_order": {"agree": 3, "disagree": 0}, "mean_difference": -27.7, "mean_absolute_difference_as_percent_of_the_mean_size": 7.7, "mean_absolute_difference_in_changes_between_members_as_percent_of_their_mean_size": 5.9}, "LDA against r²SCAN+rVV10": {"on_each_member's_sign": {"agree": 3, "disagree": 0}, "on_each_pair's_order": {"agree": 3, "disagree": 0}, "mean_difference": -12.0, "mean_absolute_difference_as_percent_of_the_mean_size": 3.3, "mean_absolute_difference_in_changes_between_members_as_percent_of_their_mean_size": 0.0}, "HSE06 against r²SCAN+rVV10": {"on_each_member's_sign": {"agree": 3, "disagree": 0}, "on_each_pair's_order": {"agree": 3, "disagree": 0}, "mean_difference": -4.0, "mean_absolute_difference_as_percent_of_the_mean_size": 1.1, "mean_absolute_difference_in_changes_between_members_as_percent_of_their_mean_size": 0.0}}}]}